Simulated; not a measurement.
{"formula": "PdAgAuSn2", "space_group": "P4/nmm", "property": "plasma frequency and Fermi velocity", "method": {"name": "r²SCAN", "program": "The DFT code and BoltzTraP2 26.3.1", "known_error": "In our tests on 28 metals, its plasma frequencies missed the measured ones by 13% in the median and were mostly too high, most of all in the magnets Fe and FeSn, at 1.7 and 2.6 times the measured."}, "notes": ["BoltzTraP2 interpolated the bands from 1683 irreducible k-points. The sums over the Fermi surface are at 300 K, without spin–orbit coupling. The plasma frequency is Drude's, unscreened. All electrons are taken to have one mean free path λ, which isn't calculated. Correlations that make electrons heavier are left out."], "values": {"plasma_frequency_eV": 5.46, "rms_fermi_velocity_1e5_m_per_s": 8.09, "resistivity_times_mean_free_path_1e-16_ohm_m2": 14.2, "lowest_plasma_frequency_eV": 5.44, "highest_plasma_frequency_eV": 5.5, "resistivity_times_mean_free_path_along_best_axis_1e-16_ohm_m2": 13.8, "resistivity_times_mean_free_path_along_worst_axis_1e-16_ohm_m2": 15.1}, "structure": {"origin_choice": 2, "cell": {"a": 3.878, "c": 13.419}, "sites": [["Pd", "2c", 0.25, 0.25, 0.4274], ["Ag", "2a", 0.75, 0.25, 0], ["Au", "2c", 0.25, 0.25, 0.8373], ["Sn", "2c", 0.25, 0.25, 0.2184], ["Sn", "2c", 0.25, 0.25, 0.6268]], "relaxed_in": "r²SCAN", "starting_structure": "a calculated one from the Alexandria database"}, "ground_state": {"method": "r²SCAN", "program": "dft", "energy_above_hull_meV_per_atom": 115, "magnetic_order": "none"}, "notes_on_the_results": {"notes": ["The plasma frequency is 5.44 eV in the ab plane and 5.50 along c, with a root mean square of 5.46. On their own k-mesh, these sums have 0.35 states per eV and atom at the Fermi level.", "The resistivity times λ is 13.8 × 10⁻¹⁶ Ω m² in the ab plane and 15.1 along c, with a harmonic mean of 14.2."]}, "run_times": {"this_property": ["r²SCAN single point with band energies (10 atoms, 196 k-points, bands at 56 k-points): 32 s on 4 vCPUs (Intel Xeon).", "r²SCAN single point with band energies, 9 runs (10 atoms, 196 k-points): from 7 s (bands at 270 k-points) to 22 s (bands at 841 k-points) on 16 vCPUs (AMD EPYC), summing to 2.2 min.", "BoltzTraP2, band interpolation and Boltzmann transport, 5 runs (10 atoms, 10 bands): from 11 s (56 irreducible k-points) to 36 s (1,683 irreducible k-points) on 4 vCPUs, summing to 94 s.", "Together these used 44 vCPU-minutes."]}}